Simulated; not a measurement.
{"formula": "AgPtGaO4", "space_group": "Imma", "property": "spin–orbit splittings at the band edges", "method": {"name": "r²SCAN with spin–orbit coupling", "program": "dft", "known_error": "In our tests on 11 semiconductors with no atom heavier than tellurium, r²SCAN's split-off energies were typically 5% under the measured ones (in Carrier and Wei, arXiv:cond-mat/0403409), while its gaps are usually too narrow, and its spin splittings have had only one test against measurement (Sakano et al., arXiv:1205.3005)."}, "notes": ["The bands, and so the gap, were made self-consistent with spin–orbit coupling, with no atom moved.", "The crystal has an inversion, which with time reversal keeps every level twofold, so no band's spins are split.", "Coordinates of k are in the reciprocal axes of the conventional cell.", "The remaining notes are on the crystal's structure and ground state.", "r²SCAN puts Cu's and Ag's filled d levels too high, so such a compound's gap is typically 0.8 to 1.5 eV too narrow, and can close."], "values": {"r²SCAN_gap_without_the_coupling_eV": 1.07, "r²SCAN_gap_with_the_coupling_eV": 1.12, "valence_top_at": "near k = (0, 0.33, 0)", "conduction_bottom_at": "zone-boundary point k = (0, 0, 1)", "valence_spin_splitting_meV": 0, "valence_spin_splitting_coefficient_α_eV_Å": 0, "conduction_spin_splitting_meV": 0, "conduction_spin_splitting_coefficient_α_eV_Å": 0}, "structure": {"cell": {"a": 6.01, "b": 6.388, "c": 8.816}, "sites": [["Ag", "4e", 0, 0.25, 0.6455], ["Pt", "4a", 0, 0, 0], ["Ga", "4c", 0.25, 0.25, 0.25], ["O", "8h", 0, 0.0474, 0.2292], ["O", "8i", 0.2114, 0.25, 0.0204]], "relaxed_in": "r²SCAN", "starting_structure": "a calculated one from the Alexandria database"}, "ground_state": {"method": "r²SCAN", "program": "dft", "energy_above_hull_meV_per_atom": 46, "magnetic_order": "none"}, "notes_on_the_results": {"notes": ["Without the coupling, neither edge is a threefold level that lies clear of the other bands, so no split-off energy is given."]}, "run_times": {"this_property": ["r²SCAN+SOC single point with band energies (14 atoms, 4×4×4 k-mesh, with a search for the band edges over many further k-points): 10 s on 16 vCPUs (AMD EPYC)."]}}